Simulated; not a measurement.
{"title": "A matched pair for the selective deposition of Mo: MoCl₅, with Et₂S as the inhibitor, on Mo(110) and on Si₃N₄", "precursor": "MoCl₅ [molybdenum pentachloride]", "inhibitor": "Et₂S [diethyl sulfide]", "co-reactant": "H₂ [hydrogen]", "series": ["Selective deposition: MoCl₅ [molybdenum pentachloride], after each inhibitor, on two surfaces. The first is bare Mo(110), and the second is amorphous Si₃N₄ with 4.3 NH₂ and 4.3 NH per nm²"], "method": "Plane-wave PAW DFT, on periodic slabs. Learned potentials quenched any glass and proposed the poses and paths, and r²SCAN+rVV10 refined the lowest, so it gives the structures, bond lengths and charges. The other functionals' energies are single points on those structures, with hybrids only where the slab has a gap. A lower pose or path may exist, and only a few sorts of first reaction were searched. On a layer those were up to three sorts at what is left of the surface, and one attack on the inhibitor.", "known_errors": "Such calculations failed our test of whether they predict a measured selectivity. A kinetic rule, which we fixed beforehand, turned their energies into a call of growth on one surface, on the other, or with no selectivity. It was right for 22 of 50 published cases (44%), where always saying “no selectivity” is right for 25. Of the 25 selective cases it got 6 and had 3 backwards, and it called 9 of the other 25 selective. Where all the functionals agreed it was right for 19 of 38. On 24 further cases it got 11, as does that same guess. This tests the slabs, the energies and that rule together, and says nothing of any one energy's accuracy. The simpler comparisons of rates that are given here weren't tested themselves, and neither they nor the methods' agreement should be read as a forecast of whether or where a film grows. Each surface is one small, ideal patch, which is taken to stay as it is. A rate is that of the most reactive site that was found, however scarce, so a face with few such sites can seem as reactive as one with many. Steps, grain boundaries, dirt, later reactions, the precursor's decomposition in the gas and the growth of nuclei are left out, so a ratio of first steps' rates isn't a film's selectivity. This method's transition states missed our check against measurements: r²SCAN+rVV10 put 18 of 19, mostly of small molecules on silicon and metals, lower against the gas than experiments do, and was off by 0.38 eV on average (76% of their mean size, or 3.7 decades in a rate at 250 °C), and rev-vdW-DF2 by 0.30 eV (59%). A second check judged r²SCAN+rVV10's mean errors by pass marks that we fixed beforehand. Its measurements are mostly of small molecules, and its desorptions mostly of weakly bound ones, near 200 K. The 55 free-energy barriers to desorption from metals were 22% off, mostly too high, which passes, but is no better than guessing one value for all (rev-vdW-DF2 was 30% off, mostly too low, and misses). Without Au and Ag r²SCAN+rVV10's error is 32%, which would miss. The 31 on bare oxides and graphite were 18% off, which passes (rev-vdW-DF2 was 29% off, and misses). The 20 prefactors of desorption were 1.5 decades off, mostly too high, which only just passes, but is no better than guessing one value for all. The 16 free-energy barriers to a first reaction on metals were 26% off, mostly too low, which misses (rev-vdW-DF2 was 26% off, mostly too low, and misses). The 14 free-energy barriers to a layer's decomposition on metals were 51% off, mostly too high, which misses, and is no better than guessing one value for all (rev-vdW-DF2 was 50% off, and misses). The worst was four times too high, in a perfect layer that left its fragments no free site, and 3 more layers gave no value. The 10 chances that a precursor reacts at a collision were 4.2 decades off, too high in 8, which misses, and is no better than guessing one value for all (rev-vdW-DF2 was 4.0 decades off, too high in 8, and misses). About half of those references are our estimates from the dose that saturates a face, whereas the calculation is for its best site. The 12 chances that H₂ or CH₄ reacts at a collision with a metal were 1.6 decades off, too high in 12, which passes (rev-vdW-DF2 was 1.0 decades off, too high in 10, and passes). The 43 full layers' densities were 27% off, which misses. On metals the outcome was right for 42 of 43 molecules that react on heating, and 18 of 27 that leave whole, which misses. Another 5 of its slowest cases hadn't ended. No rate was checked for a precursor of Mo, Ru or Hf, on a native oxide, or for any precursor on a layer. The Si₃N₄ slab isn't in its lowest form. The values here count from the slab as it was prepared, unless they say otherwise.", "definitions": "Energies are electronic ones, in eV, with no zero-point term. A binding energy, a top and a reaction energy count from the surface and the molecule apart, and are negative where they lie lower. A reaction's top is its highest saddle, or what stands in for one, and its products may lie higher still. Its barrier is that top above the whole molecule's bound state, as it's given. No barrier was searched between that state and the gas or a path's start, so the desorption barrier is taken as the binding's size. A reaction's values are those of the site where its path was followed, and its product may lie lower at another. A table of the fastest reaction's rates takes each method's own fastest at each temperature. But on a layer each reaction's way in from the gas was followed too, and gives the top where it's the harder step. A layer's loss counts from the intact layer, with any co-reactant apart. It's that of one of the better-held molecules, so a weaker one may go sooner, and the last ones later. A method that has no value for it is given r²SCAN+rVV10's in the fates. Those and the uptakes are a freshly dosed layer's, before any co-reactant. A star marks what is bound to the surface, and ·H a molecule or ligand that has taken up a hydrogen.", "rates": {"about": "Rates are by transition-state theory, from each named method's energies on r²SCAN+rVV10's structures, with a value for each temperature. The spread is the range of the methods' logarithms. rev-vdW-DF2 and optB88-vdW are close kin, so their agreement shows little. Gases are ideal, with their translation, rigid rotation, symmetry number and spin. Calculated vibrations are r²SCAN+rVV10's harmonic ones, of the whole molecule and of the surface's light atoms that it engages. A small imaginary one counts as real, and any under 50 cm⁻¹ is raised to that. Vibrations from the clean face are r²SCAN+rVV10's harmonic ones for the same sort of state without the inhibitor, so they leave out any entropy that crowding takes. Estimated vibrations come from a rule of ours, which turns a gas's rigid motions into soft vibrations and is fitted to calculated ones, so their prefactors are only typical ones. On 919 calculated states, most of them outside that fit, it misses the free energy's thermal part by 12% on average (about 13-fold in a rate at 280 °C), and by far more with bulky ligands, so it's shifted to match a like calculated state where there is one. Every site is taken to cover 0.2 nm², to match the calculated one, to ignore its neighbours and to trap each molecule that strikes it while it's empty. Desorption follows from that by detailed balance. “At once” marks a constant over kT/h, about 10¹³ s⁻¹, where this theory fails and no spread is given. A reaction's rate is how fast an unreacted site is converted for good, if that were its only reaction. A product can fall back until its by-product leaves, or until a further step uses it up, which is assumed to take a second. Only the time that a site spends unreacted is counted, so a rate can exceed that step's. A reaction with no barrier, whose product lies below the bound molecule, is taken straight from the gas, with no wait as that molecule, so its rate is an upper limit. A layer's group that leaves as a molecule counts as lost only once it's in the gas. An H atom that splits off an arriving molecule on a metal is assumed not to return. The rate includes the wait for a molecule, so it can't exceed the collisions, and methods that all reach that limit may still differ on the barrier. Tunnelling, other conformers and a weakly bound molecule's free gliding are left out, so the spread isn't the whole error. These are single steps on an ideal face, and not rates of growth.", "celsius": [250, 400, 550], "pressures_Pa": {"inhibitor": 100, "co-reactant": 100}}, "surfaces": {"Mo(110)": {"is": "bare Mo(110)", "work_function_eV": {"r²SCAN+rVV10": 4.74}}, "Si₃N₄": {"is": "amorphous Si₃N₄ with 4.3 NH₂ and 4.3 NH per nm²", "note": "This is one patch of 1.2 nm² of one glass, whose sites differ from each other and from other patches'. Its top has tetrahedra that share an edge, which may be unusually reactive.", "slab's_band_edges_from_the_vacuum_eV": {"r²SCAN+rVV10": {"highest_filled": -4.53, "lowest_empty": -0.76}, "HSE06-D3(BJ)": {"highest_filled": -5.15, "lowest_empty": -0.75}}}}, "precursor_on_the_clean_surfaces": {"Mo(110)": {"cell": "1.12 nm², 64 atoms before the gas, 3×3 k-points and 510 eV", "doubts": ["Some of these results are doubtful; see the notes after them."], "whole_molecule": {"held_by": "4 bonds between its Mo and the face's Mo and 8 bonds between its Cl and the face's Mo", "shortest_distances_Å": {"its Mo to the face's Mo": 2.58, "its Cl to the face's Mo": 2.41}, "its_most_stretched_bond": "Mo–Cl, by 16%", "bader_charge_of_the_bound_molecule_e": -1.8, "binding_energy_eV": {"r²SCAN+rVV10": -6.78, "rev-vdW-DF2": -6.31, "optB88-vdW": -6.23, "spread": "0.55 eV (8%)"}, "vibrations": "calculated", "desorption": {"log10_prefactor_per_second_at_400_C": 17.4, "log10_rate_constant_per_second": {"r²SCAN+rVV10": [-46.6, -32.3, -23.3], "rev-vdW-DF2": [-42.0, -28.8, -20.4], "optB88-vdW": [-41.3, -28.2, -19.9], "spread": [5.3, 4.1, 3.4]}}}, "fastest_reaction_by_r²SCAN+rVV10_at_400_C": {"equation": "MoCl₅ → MoCl₄* + Cl*", "doubts": ["Some of these results are doubtful; see the notes after them."], "sort": "scission of its Mo–Cl bond", "bader_charge_of_the_gas's_atoms_at_its_end_e": -2.19, "reaction_energy_eV": {"r²SCAN+rVV10": -7.56, "rev-vdW-DF2": -6.98, "optB88-vdW": -6.85, "spread": "0.71 eV (9%)"}, "vibrations": "calculated", "notes_on_the_results": {"doubts": ["No barrier was found on the path to its product, so its rate is an upper limit."]}}, "notes_on_the_results": {"doubts": ["The search for poses also met a reacted state (MoCl₅ → MoCl₃* + Cl* + Cl*) at about -7.7 eV in r²SCAN+rVV10, below the bound molecule and every product on the surface that is given. No path to it is given, so the molecule may be held more firmly than these values and rates suggest."]}}, "Si₃N₄": {"cell": "1.16 nm², 105 atoms before the gas, 1×1 k-points and 510 eV", "doubts": ["Some of these results are doubtful; see the notes after them."], "whole_molecule": {"held_by": "1 bond between its Mo and the face's N and 2 hydrogen bonds between its Cl and the face's H", "shortest_distances_Å": {"its Mo to the face's N": 1.88, "its Cl to the face's H": 2.08}, "its_most_stretched_bond": "Mo–Cl, by 10%", "bader_charge_of_the_bound_molecule_e": -0.68, "binding_energy_eV": {"r²SCAN+rVV10": -2.49, "rev-vdW-DF2": -2.27, "optB88-vdW": -2.47, "HSE06-D3(BJ)": -2.83, "spread": "0.56 eV (22%)"}, "vibrations": "calculated", "desorption": {"log10_prefactor_per_second_at_400_C": 18.3, "log10_rate_constant_per_second": {"r²SCAN+rVV10": [-4.3, 0.8, 3.9], "rev-vdW-DF2": [-2.2, 2.4, 5.2], "optB88-vdW": [-4.1, 0.9, 4.1], "HSE06-D3(BJ)": [-7.5, -1.8, 1.9], "spread": [5.3, 4.2, 3.3]}}}, "fastest_reaction_by_r²SCAN+rVV10_at_400_C": {"equation": "N–H* + MoCl₅ → N–MoCl₄* + HCl", "sort": "exchange of its Cl with the face's N–H", "lengths_at_its_top_Å": {"N–H, parting": 3.25, "Mo–Cl, parting": 3.53, "Mo–N, forming": 1.92}, "vibrations": "calculated", "log10_prefactor_per_second_at_400_C": 12.4, "notes_on_the_results": {"doubts": ["At its path's end the HCl has given its proton to another atom, so its desorption energy includes its forming again."]}}, "other_reactions": [{"equation": "MoCl₅ → MoCl₅*, with new covalent bonds", "r²SCAN+rVV10": {"reaction_energy_eV": -1.59}, "notes_on_the_results": {"doubts": ["At 400 °C its product mostly falls back."]}}], "notes_on_the_results": {"doubts": ["One of the face's protons moved to, or well towards, another atom under the bound molecule. The binding includes that, and no barrier to it was searched for."]}}}, "inhibitor_on_the_clean_surfaces": {"Mo(110)": {"cell": "1.12 nm², 64 atoms before the gas, 3×3 k-points and 510 eV", "whole_molecule": {"held_by": "2 bonds between its S and the face's Mo", "shortest_distances_Å": {"its S to the face's Mo": 2.43}, "bader_charge_of_the_bound_molecule_e": -0.2, "binding_energy_eV": {"r²SCAN+rVV10": -2.35, "rev-vdW-DF2": -2.13, "optB88-vdW": -2.1, "spread": "0.25 eV (11%)"}, "vibrations": "calculated", "desorption": {"log10_prefactor_per_second_at_400_C": 16.9, "log10_rate_constant_per_second": {"r²SCAN+rVV10": [-4.6, 0.2, 3.3], "rev-vdW-DF2": [-2.5, 1.9, 4.6], "optB88-vdW": [-2.3, 2.0, 4.7], "spread": [2.3, 1.8]}}}, "fastest_reaction_by_r²SCAN+rVV10_at_400_C": {"equation": "Et₂S → C₄H₉S* + H*, by C–H scission", "doubts": ["Some of these results are doubtful; see the notes after them."], "sort": "scission of one of its C–H bonds", "lengths_at_its_top_Å": {"C–H, parting": 1.44}, "bader_charge_of_the_gas's_atoms_at_its_end_e": -1.1, "barrier_eV": {"r²SCAN+rVV10": 0.62, "rev-vdW-DF2": 0.61, "optB88-vdW": 0.7, "spread": "0.09 eV (15%)"}, "top_eV": {"r²SCAN+rVV10": -1.73, "rev-vdW-DF2": -1.51}, "reaction_energy_eV": {"r²SCAN+rVV10": -2.85, "rev-vdW-DF2": -2.54, "optB88-vdW": -2.43, "spread": "0.42 eV (15%)"}, "vibrations": "calculated", "log10_prefactor_per_second_at_400_C": 13.0, "notes_on_the_results": {"doubts": ["By r²SCAN+rVV10 at 400 °C its H could return within a second, so its rate holds only if that H is carried off.", "Its reaction energy is that of a lower form of the product, to which no way was calculated."]}}, "log10_rate_of_the_fastest_reaction_per_site_per_second": {"r²SCAN+rVV10": [5.4, 5.3, 5.3], "rev-vdW-DF2": [5.4, 5.3, 5.3], "optB88-vdW": [5.4, 5.3, 5.3], "spread": [0.0, 0.0, 0.0]}, "other_reactions": [{"equation": "Et₂S → C₂H₅S* + C₂H₅*", "r²SCAN+rVV10": {"reaction_energy_eV": -3.67}}]}, "Si₃N₄": {"cell": "1.16 nm², 105 atoms before the gas, 1×1 k-points and 510 eV", "whole_molecule": {"held_by": "1 hydrogen bond between its S and the face's H", "shortest_distances_Å": {"its S to the face's H": 2.45}, "bader_charge_of_the_bound_molecule_e": 0.01, "binding_energy_eV": {"r²SCAN+rVV10": -0.66, "rev-vdW-DF2": -0.59, "optB88-vdW": -0.77, "HSE06-D3(BJ)": -0.75, "ωB97M-V": -0.71, "spread": "0.18 eV (27%)"}, "vibrations": "calculated", "desorption": {"log10_prefactor_per_second_at_400_C": 16.0, "log10_rate_constant_per_second": {"r²SCAN+rVV10": [10.9, 12.1, 12.8], "rev-vdW-DF2": [11.6, 12.6, 13.2], "optB88-vdW": [11.3, 12.2], "HSE06-D3(BJ)": [10.1, 11.5, 12.3], "ωB97M-V": [10.5, 11.7, 12.5]}}}, "reactions": "None was found, of the sorts that are searched."}}, "inhibitor_layers": {"Mo(110)": {"form": "a layer of C₂H₅S and C₂H₅ from Et₂S, held by S–Mo bonds (Et₂S → C₂H₅S* + C₂H₅*)", "molecules_in_the_cell": 4, "molecules_per_nm2": 2.6, "height_Å": 5.2, "bonds_to_the_face_of_its_largest_fragment": {"S–Mo": {"for_each_molecule": 3.0, "mean_Å": 2.44}}, "share_of_the_face_hidden_from_above": 0.88, "widest_opening_from_above_Å": 1.2, "widest_opening_with_one_missing_Å": 3.8, "energy_of_adding_the_first_eV": {"r²SCAN+rVV10": -3.91, "rev-vdW-DF2": -3.54, "optB88-vdW": -3.4, "spread": "0.51 eV (13%)"}, "loss_by_heat": {"equation": "C₂H₅S* → C₂H₅* + S*", "doubts": ["Some of these results are doubtful; see the notes after them."], "top_eV": {"r²SCAN+rVV10": 0.53, "rev-vdW-DF2": 0.49, "optB88-vdW": 0.41, "spread": "0.12 eV (23%)"}, "reaction_energy_eV": {"r²SCAN+rVV10": -0.54, "rev-vdW-DF2": -0.44, "optB88-vdW": -0.58, "spread": "0.14 eV (26%)"}, "vibrations": "calculated and estimated", "log10_rate_of_crossing_its_top_per_molecule_per_second": {"r²SCAN+rVV10": [8.4, 9.6, 10.3], "rev-vdW-DF2": [8.8, 9.9, 10.5], "optB88-vdW": [9.6, 10.5, 11.0], "spread": [1.2, 0.9, 0.7]}, "notes_on_the_results": {"doubts": ["By r²SCAN+rVV10 at 400 °C its product mostly falls back, so its rate of crossing is an upper limit on its decomposing by this path.", "In C₂H₅S* → C₂H₅* + S* nothing was followed to the gas. Its products lie where the path ended, which may be far above their lowest places. So the molecule may decompose nearly as fast as it crosses that top.", "The layer is crowded, in that its weakest molecule gains 0.8 eV less than a lone one in r²SCAN+rVV10. Any one molecule's loss can relieve that, so a fast loss may only thin the layer."]}}, "loss_by_H₂": {"equation": "C₂H₅S* + H₂ → C₂H₆S + H*", "doubts": ["Some of these results are doubtful; see the notes after them."], "top_eV": {"r²SCAN+rVV10": 0.47, "rev-vdW-DF2": 0.51, "optB88-vdW": 0.57, "spread": "0.10 eV (21%)"}, "note": "In r²SCAN+rVV10 its top is crossed far faster than this, and the rate is set by the escape of what leaves.", "reaction_energy_with_the_by_product_adsorbed_eV": {"r²SCAN+rVV10": 0.26, "rev-vdW-DF2": 0.37, "optB88-vdW": 0.38, "spread": "0.12 eV (46%)"}, "reaction_energy_with_the_by_product_in_the_gas_eV": {"r²SCAN+rVV10": 1.87, "rev-vdW-DF2": 1.8, "optB88-vdW": 1.83, "spread": "0.07 eV (4%)"}, "vibrations": "calculated", "log10_rate_per_molecule_per_second": {"r²SCAN+rVV10": [-13.1, -6.6, -3.8], "rev-vdW-DF2": [-10.7, -5.7, -3.3], "optB88-vdW": [-10.8, -6.0, -3.5], "spread": [2.4, 0.9, 0.5]}, "notes_on_the_results": {"doubts": ["Its saddle is very loose, or another motion's.", "The layer is crowded, in that its weakest molecule gains 0.8 eV less than a lone one in r²SCAN+rVV10. Any one molecule's loss can relieve that, so a fast loss may only thin the layer."]}}}, "Si₃N₄": {"no_layer": "No layer was built, since by r²SCAN+rVV10 the whole molecule leaves within a second even at 100 °C, and no reaction that was found would leave a lasting product within an hour at 1 kPa and up to 400 °C."}}, "precursor_on_a_full_layer": {"Mo(110)": {"note": "These take the layer as given, though r²SCAN+rVV10 doesn't show it to stay at 250 or 400 or 550 °C.", "cell": "1.54 nm², with 148 atoms in the slab and its layer, 2×2 k-points and a cutoff of 510 eV", "doubts": ["Some of these results are doubtful; see the notes after them."], "whole_molecule": {"held_by": "bonding of its Mo to the face's Mo and bonding of its Cl to the face's Mo", "shortest_distances_Å": {"its Cl to the face's Mo": 2.49, "its Mo to the face's Mo": 2.6}, "height_of_its_Mo_above_the_undisturbed_layer's_highest_heavy_atom_Å": -2.2, "bader_charge_of_the_bound_molecule_e": -2.0, "binding_energy_eV": {"r²SCAN+rVV10": -4.88, "rev-vdW-DF2": -4.31, "optB88-vdW": -4.32, "spread": "0.57 eV (12%)"}, "vibrations": "estimated", "desorption": {"log10_prefactor_per_second_at_400_C": 18.1, "log10_rate_constant_per_second": {"r²SCAN+rVV10": [-27.7, -17.4, -11.0], "rev-vdW-DF2": [-22.2, -13.2, -7.5], "optB88-vdW": [-22.3, -13.3, -7.6], "spread": [5.5, 4.2, 3.5]}}}, "reactions": "No further reaction was searched, since in the learned potential the precursor reacts freely with the face itself. The products of scission of its Mo–Cl bond didn't keep their bonds as DFT relaxed them.", "notes_on_the_results": {"doubts": ["The search moved inhibitors by up to 2.7 Å across the face, and the energies include that. No barrier to those moves was calculated, so the layer may block more than this shows."]}}}, "precursor_on_a_layer_with_one_molecule_missing": {"Mo(110)": {"note": "These take the layer as given, though r²SCAN+rVV10 doesn't show it to stay at 250 or 400 or 550 °C.", "cell": "1.54 nm², with 133 atoms in the slab and its layer, 2×2 k-points and a cutoff of 510 eV", "not_searched": ["No further reaction was searched, since in the learned potential the precursor reacts freely with the face itself."], "whole_molecule": {"held_by": "bonding of its Mo to the face's Mo and bonding of its Cl to the face's Mo", "shortest_distances_Å": {"its Cl to the face's Mo": 2.49, "its Mo to the face's Mo": 2.55}, "height_of_its_Mo_above_the_undisturbed_layer's_highest_heavy_atom_Å": -1.7, "bader_charge_of_the_bound_molecule_e": -2.0, "binding_energy_eV": {"r²SCAN+rVV10": -6.62, "rev-vdW-DF2": -6.08, "optB88-vdW": -6.17, "spread": "0.54 eV (8%)"}, "vibrations": "estimated", "desorption": {"log10_prefactor_per_second_at_400_C": 18.1, "log10_rate_constant_per_second": {"r²SCAN+rVV10": [-44.4, -30.5, -21.6], "rev-vdW-DF2": [-39.2, -26.4, -18.3], "optB88-vdW": [-40.1, -27.1, -18.9], "spread": [5.2, 4.1, 3.3]}}}, "fastest_reaction_by_r²SCAN+rVV10_at_400_C": {"equation": "MoCl₅ → MoCl₄* + Cl*", "doubts": ["Some of these results are doubtful; see the notes after them."], "sort": "scission of its Mo–Cl bond", "lengths_at_its_top_Å": {"Mo–Cl, parting": 3.13}, "barrier_eV": {"r²SCAN+rVV10": 0.2, "rev-vdW-DF2": 0.25, "optB88-vdW": 0.35, "spread": "0.15 eV (75%)"}, "top_eV": {"r²SCAN+rVV10": -6.42, "rev-vdW-DF2": -5.83, "optB88-vdW": -5.82, "spread": "0.60 eV (9%)"}, "reaction_energy_eV": {"r²SCAN+rVV10": -6.64, "rev-vdW-DF2": -6.13, "optB88-vdW": -6.1, "spread": "0.54 eV (8%)"}, "vibrations": "from the clean face and estimated", "log10_prefactor_per_second_at_400_C": 13.2, "notes_on_the_results": {"doubts": ["By r²SCAN+rVV10 at 400 °C its product mostly falls back, so its rate rests on the assumed further step, and would be higher if that is quicker, as when its parts move apart on the metal or one of them desorbs.", "Its saddle wasn't followed down to the reactants and the products.", "The search met a form of the layer that lies 0.15 eV below the one that it was given, and its energies count from that.", "The search moved inhibitors by up to 1.9 Å across the face, and the energies include that. No barrier to those moves was calculated, so the layer may block more than this shows."]}}, "log10_rate_of_the_fastest_reaction_per_site_per_second": {"r²SCAN+rVV10": [0.2, 0.2, 0.1], "rev-vdW-DF2": [0.5, 0.4, 0.3], "optB88-vdW": [-0.7, -0.5, -0.4], "spread": [1.2, 0.9, 0.7]}, "notes_on_the_results": {"doubts": ["The search met a form of the layer that lies 0.15 eV below the one that it was given, and its energies count from that."]}}}, "comparison": {"about": "These are calculated steps on ideal slabs, and no forecast of whether or where a film grows, even where the methods agree. A rule that we built on such steps called 22 of 50 published cases of selective deposition rightly (44%), where always saying “no selectivity” gets 25. What follows comes from the same states as the rates above. The precursor's uptake is how often an empty site gains it for at least a second. Where the bound molecule stays that long, every collision is assumed to count, less any that a calculated saddle before that state turns back. Otherwise it's the collisions times the chance of its likeliest reaction that leaves its central atom there. It has a range where a product can fall back or carry that atom off, or where the whole molecule, if it ignored its neighbours, would fill most sites but leaves within a second, as the further step that uses that state up takes a second or no time. Where r²SCAN+rVV10 has a by-product leave within that second, its calculated exit is the further step, and gives no range. By our own criterion the inhibitor stays where a lone molecule takes the layer's form within 100 s at 100 Pa, and then can't return to the gas within a second. A form that loses an H to a metal, or an acidic one to a bare metallic nitride's N or a metal's adsorbed O (whose hop to the metal is assumed), stays instead unless it's over 0.2 eV uphill in free energy, with that H adsorbed or gone as H₂ at 0.1 Pa, and always where we lack the H's energy. The layer is then taken to be complete, unless heat removes one of its molecules, or takes one over the top of a scission on a metal (other than a β hydrogen's), within a second, which may only thin it, and the precursor then has no rate. Nor has it where a form that wouldn't last crosses such a top, or loses one of two fragments other than H, sooner than it returns to the gas. Otherwise, where no form stays the surface is taken to be clean, though a few molecules may still break there, and where only another form does, whose layer wasn't calculated, the precursor has no rate. A layer is full by our own cut-off on what a further molecule gains, and a missing molecule's site is as it was before the inhibitor came. Further bonds, cross-links and reactions of a molecule's leftover ligands are left out, and only a few sorts of loss were searched. A form that has given off a by-product is assumed not to return, though on a hydroxylated oxide it might, by taking a neighbouring OH's proton.", "the_inhibitor's_fate": {"Mo(110)": {"r²SCAN+rVV10": ["thins or decomposes", "thins or decomposes", "thins or decomposes"], "rev-vdW-DF2": ["thins or decomposes", "thins or decomposes", "thins or decomposes"], "optB88-vdW": ["thins or decomposes", "thins or decomposes", "thins or decomposes"]}, "Si₃N₄": {"r²SCAN+rVV10": ["doesn't stay", "doesn't stay", "doesn't stay"], "rev-vdW-DF2": ["doesn't stay", "doesn't stay", "doesn't stay"], "optB88-vdW": ["doesn't stay", "doesn't stay", "doesn't stay"], "HSE06-D3(BJ)": ["doesn't stay", "doesn't stay", "doesn't stay"], "ωB97M-V": ["doesn't stay", "doesn't stay", "doesn't stay"]}}, "log10_of_the_precursor's_uptake_on_Mo(110)_over_that_on_Si₃N₄": {"without the inhibitor": {"r²SCAN+rVV10": [0.0, 0.1, 0.5], "rev-vdW-DF2": [0.0, 0.5, "0.4 to 1.4"], "optB88-vdW": [0.0, 0.0]}}, "at_400_C": {"the inhibitor": "By r²SCAN+rVV10, on Mo(110) the inhibitor thins or decomposes, and on Si₃N₄ it doesn't stay. On Mo(110) heat breaks up a better-held molecule of the layer in very roughly 10^-10 s (C₂H₅S* → C₂H₅* + S*, -0.5 eV), though its fragments may rejoin. What that leaves can differ from the calculated gap.", "without the inhibitor": "By r²SCAN+rVV10, on Mo(110) the precursor binds by 6.8 eV and stays, and is assumed to be taken up at every collision, which is an upper limit, as any barrier on its way in is left out. On Si₃N₄ the precursor is taken up by reacting (N–H* + MoCl₅ → N–MoCl₄* + HCl), at about 10^4 s⁻¹. On Si₃N₄ that uptake is an empty site's, but most sites hold the whole molecule, and so react at about 10^2 s⁻¹. Its calculated uptake is within tenfold on the two by all 3 methods. It's over 1 s⁻¹ on both by all 3 methods."}}, "run_times": {"about": "Measured hours of all the calculations that this pair draws on, most of which other records share. A card is a GPU.", "programs": ["dft", "dft", "PET-MAD-S 1.6.0", "simple-dftd3 1.7"], "r²SCAN+rVV10": {"core_hours": 1167.58}, "rev-vdW-DF2": {"core_hours": 110.93}, "optB88-vdW": {"core_hours": 112.87}, "HSE06-D3(BJ)": {"core_hours": 0.11, "card_hours": 0.07}, "ωB97M-V": {"core_hours": 0.24, "card_hours": 0.01}, "searches, and other runs": {"core_hours": 309.54, "card_hours": 0.1}}}